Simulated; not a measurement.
{"material": "Bi(0001) on MgB-ended MgB₂(10−14) (aluminium diboride structure)", "family": "metal films on ceramics with which they would react", "design": {"metal": "Bi(0001)", "substrate": "MgB2(10-14):MgB"}, "interface": "Bi(0001) on MgB-ended MgB₂(10−14) (aluminium diboride structure)", "metal_structure": "α-arsenic", "model": "A clean film on a clean face, at 0 K. It is strained to a common cell with at least six of its atoms to a layer, and never to a smaller one or a multiple of that, even where the two lattices match, so it usually meets the face at many different sites. The work of adhesion is the work to part them, or twice the metal's surface energy if that is less. The contact angle follows from it by the Young–Dupré equation.", "method": "r²SCAN+rVV10 with PAW at 450 eV, in the DFT code. The learned potential PET-MAD searched for the face's reconstruction and the film's placing, and DFT relaxed the lowest that it found, with the ceramic's lower half held and the film's outer layers rigid. There is no dipole correction. Each material's crystal and surface energy, and an insulator's band edges, were calculated once beforehand, and aren't among this design's timed runs.", "check_against_measurements": {"summary": "This method failed its check. On 45 pairs that would react, changes in the work of adhesion were 1.3 J/m² from those of liquid drops, mostly read at second hand, where 0.45 was allowed and predicting none gives 0.94. Under half of the large changes had the right sign. The drops' works were divided by 0.78, for temperature. A real drop lies on the products of its reaction, while this film lies on the unreacted crystal. The angle was not scored, and the height and any barrier are unchecked.", "properties": {}}, "warnings": ["This face's ending names its highest atoms, or an ionic crystal's highest cation, which needn't make up its whole outer plane.", "There is no spin–orbit coupling, which weakens the bonds of metallic bismuth, and lowers the conduction edge of a compound of lead or bismuth."], "caution": "Some of these results are doubtful; see the notes after them.", "work_of_adhesion_J_per_m2": 0.62, "work_to_part_J_per_m2": 0.98, "work_to_part_before_sides_relax_J_per_m2": 1.61, "work_to_part_by_PET_MAD_J_per_m2": 0.68, "given_back_as_sides_relax_J_per_m2": {"film": 0.48, "ceramic": 0.15}, "contact_angle_degrees": 0, "metal_surface_energy_J_per_m2": 0.31, "ceramic_surface_energy_mean_of_both_faces_J_per_m2": 2.19, "first_layer_above_highest_ceramic_atom_angstrom": 1.65, "first_layer_to_nearest_ceramic_atom": {"Bi–B": {"least_angstrom": 2.49, "mean_angstrom": 3.14, "film_atoms": 6, "film_atoms_near_the_least": 4, "near_means_within_angstrom": 0.35}, "Bi–Mg": {"least_angstrom": 2.91, "mean_angstrom": 3.07, "film_atoms": 6, "film_atoms_near_the_least": 6, "near_means_within_angstrom": 0.35}}, "in_the_top_angstrom_of_a_cell_of_the_bare_face": "2 Mg and 2 B", "area_angstrom2": 103.0, "film_principal_strains": [0.0319, -0.0603], "angle_as_laid_between_film_shortest_in_plane_bond_and_face_shortest_repeat_degrees": 0.0, "k_mesh": [3, 2, 1], "crystals": ["MgB₂ is indexed in P6/mmm, with a = 3.067 Å, c = 3.504 Å, as DFT relaxed it. It started from the Crystallography Open Database's entry 1000026, which PET-MAD relaxed first.", "Bi is indexed in R-3m, with a = 4.521 Å, c = 12.034 Å, as DFT relaxed it. It started from the Crystallography Open Database's entry 9009658, which PET-MAD relaxed first."], "structure_relaxed_by_PET_MAD": {"cell_angstrom": [[-4.424, -8.069, 0.0], [8.336, -8.069, 0.0], [0.0, 0.0, 31.375]], "elements": ["B", "B", "B", "B", "B", "B", "Mg", "Mg", "Mg", "B", "B", "B", "B", "B", "B", "Mg", "Mg", "Mg", "B", "B", "B", "B", "B", "B", "Mg", "Mg", "Mg", "B", "B", "B", "B", "B", "B", "Mg", "Mg", "Mg", "B", "B", "B", "B", "B", "B", "Mg", "Mg", "Mg", "B", "B", "B", "B", "B", "B", "Mg", "Mg", "Mg", "B", "B", "B", "B", "B", "B", "Mg", "Mg", "Mg", "B", "B", "B", "B", "B", "B", "Mg", "Mg", "Mg", "B", "B", "B", "B", "B", "B", "Mg", "Mg", "Mg", "B", "B", "B", "B", "B", "B", "Mg", "Mg", "Mg", "Bi", "Bi", "Bi", "Bi", "Bi", "Bi", "Bi", "Bi", "Bi", "Bi", "Bi", "Bi", "Bi", "Bi", "Bi", "Bi", "Bi", "Bi", "Bi", "Bi", "Bi", "Bi", "Bi", "Bi", "Bi", "Bi", "Bi", "Bi", "Bi", "Bi", "Bi", "Bi", "Bi", "Bi", "Bi", "Bi"], "positions_angstrom": [[-1.832, -5.111, 5.5], [-0.358, -2.421, 5.5], [-3.307, -7.8, 5.5], [-1.101, -3.777, 5.5], [0.374, -1.087, 5.5], [-2.576, -6.466, 5.5], [-0.191, -10.391, 6.702], [1.284, -7.702, 6.702], [2.759, -5.012, 6.702], [-3.359, -6.904, 6.947], [-1.884, -4.214, 6.947], [-0.41, -1.524, 6.947], [-3.484, -8.585, 7.169], [-2.01, -5.896, 7.169], [-0.535, -3.206, 7.169], [2.857, -10.313, 7.467], [4.332, -7.623, 7.467], [1.382, -13.003, 7.467], [-2.013, -9.391, 7.817], [-0.538, -6.701, 7.817], [0.936, -4.011, 7.817], [-0.58, -8.429, 8.002], [0.895, -5.739, 8.002], [2.37, -3.049, 8.002], [4.413, -12.915, 8.265], [5.888, -10.225, 8.265], [7.363, -7.536, 8.265], [0.972, -9.279, 8.505], [2.446, -6.59, 8.505], [3.921, -3.9, 8.505], [0.96, -11.022, 8.795], [2.435, -8.332, 8.795], [3.91, -5.642, 8.795], [-2.444, -7.407, 9.152], [-0.97, -4.717, 9.152], [0.505, -2.027, 9.152], [2.469, -11.849, 9.34], [3.944, -9.159, 9.34], [5.418, -6.469, 9.34], [3.943, -10.908, 9.618], [5.418, -8.218, 9.618], [2.469, -13.598, 9.618], [-0.975, -9.958, 9.959], [0.501, -7.274, 9.962], [1.97, -4.581, 9.959], [5.412, -11.717, 10.189], [6.886, -9.03, 10.17], [3.938, -14.404, 10.17], [-4.409, -8.084, 10.458], [-2.927, -5.392, 10.471], [-1.459, -2.709, 10.479], [1.973, -9.832, 10.735], [3.441, -7.142, 10.725], [0.489, -12.508, 10.723], [-2.94, -8.888, 11.101], [-1.458, -6.205, 11.088], [0.009, -3.51, 11.101], [-1.457, -7.948, 11.407], [0.011, -5.264, 11.411], [1.48, -2.57, 11.408], [3.452, -12.391, 11.528], [4.933, -9.71, 11.529], [6.383, -7.001, 11.45], [0.044, -8.784, 11.934], [1.525, -6.09, 11.912], [2.99, -3.388, 11.932], [0.064, -10.536, 12.158], [1.543, -7.851, 12.202], [3.0, -5.151, 12.171], [-3.459, -6.862, 12.308], [-1.963, -4.195, 12.386], [-0.501, -1.474, 12.331], [1.565, -11.36, 12.668], [3.062, -8.687, 12.653], [4.499, -5.971, 12.635], [3.038, -10.43, 12.915], [4.509, -7.699, 12.868], [1.512, -13.094, 12.892], [-1.882, -9.47, 13.203], [-0.352, -6.796, 13.21], [1.106, -4.125, 13.206], [4.499, -11.248, 13.538], [5.925, -8.531, 13.514], [2.988, -13.878, 13.502], [4.301, -12.896, 13.81], [5.792, -10.172, 13.81], [7.016, -7.367, 13.758], [1.223, -9.454, 14.051], [2.74, -6.765, 14.005], [4.141, -4.016, 14.059], [-1.075, -9.67, 16.101], [1.764, -13.662, 15.89], [3.285, -18.835, 15.251], [-3.228, -13.604, 16.161], [-0.447, -17.757, 15.719], [5.77, -14.369, 15.19], [4.149, -16.524, 17.057], [-0.709, -12.398, 17.436], [1.232, -16.052, 17.798], [2.05, -20.635, 17.545], [-2.975, -16.465, 17.269], [3.495, -11.94, 17.8], [-0.899, -6.353, 20.251], [1.142, -10.388, 20.251], [3.184, -14.422, 20.251], [-3.111, -10.388, 20.251], [-1.07, -14.422, 20.251], [0.972, -18.457, 20.251], [-0.956, -9.043, 21.864], [1.086, -13.078, 21.864], [3.127, -17.112, 21.864], [-3.168, -13.078, 21.864], [-1.127, -17.112, 21.864], [5.339, -13.078, 21.864], [5.282, -15.767, 24.262], [-1.013, -11.733, 24.262], [1.028, -15.767, 24.262], [3.07, -19.802, 24.262], [-3.225, -15.767, 24.262], [3.241, -11.733, 24.262], [-0.899, -6.353, 25.875], [1.142, -10.388, 25.875], [3.184, -14.422, 25.875], [-3.111, -10.388, 25.875], [-1.07, -14.422, 25.875], [0.972, -18.457, 25.875]]}, "structure_relaxed_by_DFT": {"cell_angstrom": [[-4.424, -8.069, 0.0], [8.336, -8.069, 0.0], [0.0, 0.0, 31.375]], "elements": ["B", "B", "B", "B", "B", "B", "Mg", "Mg", "Mg", "B", "B", "B", "B", "B", "B", "Mg", "Mg", "Mg", "B", "B", "B", "B", "B", "B", "Mg", "Mg", "Mg", "B", "B", "B", "B", "B", "B", "Mg", "Mg", "Mg", "B", "B", "B", "B", "B", "B", "Mg", "Mg", "Mg", "B", "B", "B", "B", "B", "B", "Mg", "Mg", "Mg", "B", "B", "B", "B", "B", "B", "Mg", "Mg", "Mg", "B", "B", "B", "B", "B", "B", "Mg", "Mg", "Mg", "B", "B", "B", "B", "B", "B", "Mg", "Mg", "Mg", "B", "B", "B", "B", "B", "B", "Mg", "Mg", "Mg", "Bi", "Bi", "Bi", "Bi", "Bi", "Bi", "Bi", "Bi", "Bi", "Bi", "Bi", "Bi", "Bi", "Bi", "Bi", "Bi", "Bi", "Bi", "Bi", "Bi", "Bi", "Bi", "Bi", "Bi", "Bi", "Bi", "Bi", "Bi", "Bi", "Bi", "Bi", "Bi", "Bi", "Bi", "Bi", "Bi"], "positions_angstrom": [[-1.832, -5.111, 5.5], [-0.358, -2.421, 5.5], [-3.307, -7.8, 5.5], [-1.101, -3.777, 5.5], [0.374, -1.087, 5.5], [-2.576, -6.466, 5.5], [-0.191, -10.391, 6.702], [1.284, -7.702, 6.702], [2.759, -5.012, 6.702], [-3.359, -6.904, 6.947], [-1.884, -4.214, 6.947], [-0.41, -1.524, 6.947], [-3.484, -8.585, 7.169], [-2.01, -5.896, 7.169], [-0.535, -3.206, 7.169], [2.857, -10.313, 7.467], [4.332, -7.623, 7.467], [1.382, -13.003, 7.467], [-2.013, -9.391, 7.817], [-0.538, -6.701, 7.817], [0.936, -4.011, 7.817], [-0.58, -8.429, 8.002], [0.895, -5.739, 8.002], [2.37, -3.049, 8.002], [4.413, -12.915, 8.265], [5.888, -10.225, 8.265], [7.363, -7.536, 8.265], [0.972, -9.279, 8.505], [2.446, -6.59, 8.505], [3.921, -3.9, 8.505], [0.96, -11.022, 8.795], [2.435, -8.332, 8.795], [3.91, -5.642, 8.795], [-2.444, -7.407, 9.152], [-0.97, -4.717, 9.152], [0.505, -2.027, 9.152], [2.469, -11.849, 9.34], [3.944, -9.159, 9.34], [5.418, -6.469, 9.34], [3.943, -10.908, 9.618], [5.418, -8.218, 9.618], [2.469, -13.598, 9.618], [-0.963, -9.965, 9.978], [0.516, -7.278, 9.978], [1.982, -4.585, 9.977], [5.428, -11.723, 10.176], [6.898, -9.035, 10.176], [3.955, -14.413, 10.171], [-4.386, -8.085, 10.496], [-2.907, -5.399, 10.496], [-1.439, -2.711, 10.507], [2.002, -9.846, 10.739], [3.47, -7.151, 10.726], [0.518, -12.522, 10.73], [-2.927, -8.891, 11.133], [-1.442, -6.208, 11.104], [0.03, -3.512, 11.125], [-1.426, -7.957, 11.407], [0.042, -5.267, 11.43], [1.508, -2.573, 11.428], [3.485, -12.402, 11.547], [4.96, -9.723, 11.551], [6.408, -7.011, 11.469], [0.084, -8.79, 11.937], [1.556, -6.1, 11.922], [3.025, -3.402, 11.954], [0.1, -10.548, 12.172], [1.575, -7.856, 12.205], [3.04, -5.16, 12.173], [-3.42, -6.866, 12.332], [-1.934, -4.208, 12.406], [-0.472, -1.485, 12.354], [1.612, -11.375, 12.678], [3.102, -8.699, 12.689], [4.544, -5.985, 12.648], [3.081, -10.446, 12.918], [4.548, -7.709, 12.887], [1.554, -13.106, 12.885], [-1.793, -9.494, 13.211], [-0.322, -6.809, 13.223], [1.151, -4.138, 13.232], [4.569, -11.282, 13.549], [5.996, -8.563, 13.528], [3.06, -13.909, 13.504], [4.372, -12.925, 13.806], [5.847, -10.196, 13.829], [7.065, -7.389, 13.731], [1.264, -9.454, 14.048], [2.763, -6.75, 14.001], [4.197, -4.031, 14.079], [-0.984, -9.616, 16.131], [1.862, -13.735, 15.851], [3.35, -18.83, 15.298], [-3.124, -13.581, 16.196], [-0.361, -17.684, 15.699], [5.835, -14.394, 15.215], [4.186, -16.561, 17.187], [-0.575, -12.371, 17.432], [1.209, -16.039, 17.844], [2.114, -20.621, 17.51], [-2.862, -16.442, 17.354], [3.509, -11.871, 17.732], [-0.907, -6.365, 20.167], [1.135, -10.4, 20.167], [3.176, -14.434, 20.167], [-3.119, -10.4, 20.167], [-1.078, -14.434, 20.167], [0.964, -18.469, 20.167], [-0.964, -9.055, 21.78], [1.078, -13.089, 21.78], [3.119, -17.124, 21.78], [-3.176, -13.089, 21.78], [-1.135, -17.124, 21.78], [5.331, -13.089, 21.78], [5.274, -15.779, 24.178], [-1.021, -11.745, 24.178], [1.021, -15.779, 24.178], [3.062, -19.814, 24.178], [-3.233, -15.779, 24.178], [3.233, -11.745, 24.178], [-0.907, -6.365, 25.791], [1.135, -10.4, 25.791], [3.176, -14.434, 25.791], [-3.119, -10.4, 25.791], [-1.078, -14.434, 25.791], [0.964, -18.469, 25.791]]}, "work_of_adhesion_is_capped": "The calculated work to part is larger than the metal's own work of cohesion, so the work of adhesion is the latter. The work to part is the interface's, and a margin of under about 0.1 J/m² doesn't settle which would break first.", "notes_on_the_results": {"warnings": ["The first layer's atoms have moved sideways against one another by 0.6 Å in rms, so that layer has turned or rearranged under the rest of the film, and the results are for that structure. In PET-MAD this placing takes 0.68 J/m² to part, against a median of 0.68 for all 16.", "Relaxed from where they part, the two sides would give 1.10 J/m². The work to part is less, since a side lies lower when it's relaxed as it was first made.", "By PET-MAD's energies of known phases, these two would react, by 0.06 eV an atom. This is their contact before any new phase has grown."]}, "run_times": ["search of a film's placings with PET-MAD (126 atoms): 122 s on 16 vCPUs (AMD EPYC).", "r²SCAN+rVV10 relaxation of a slab, 5 runs (36 to 126 atoms): 65 to 409 s each on 16 vCPUs (AMD EPYC, Intel Xeon)."]}